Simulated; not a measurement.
{"formula": "Ni2PtAl", "space_group": "I-4m2", "property": "orbital make-up of the electronic states", "method": {"name": "r²SCAN, with Löwdin's projections of the states", "program": "our DFT code", "known_error": "In our tests on 61 crystals, our DFT code and VASP agreed within 0.05 eV on a centre and 1 point on a share nine times in ten, but another choice of orbitals often changes a share by 10 to 60% of itself, and typically moves a centre by 0.1 eV, or by 0.3 for an early metal's d and 0.7 for a metal's p."}, "notes": ["Our DFT code projects the states on free atoms' orbitals, made orthogonal by Löwdin's method, and our own script averages over energy, so counts and shares are approximate.", "A shell's centre is the mean energy of the middle 80% of its filled states, over all its element's atoms, and its marks are the means around their 10% and 90% points. Its count includes its share of the bonds, so a formally empty shell has one too.", "Energies are from the Fermi level, and states are counted down to −12 eV, or −17 for Al 3p. A shell may have gaps between its marks, so its centre is a mean and needn't be a level. Weight in a distant band can pull a mark far out, and the centre too.", "Densities of states are of both spins, and are converged to about 5%, except beside narrow peaks and in dips. Those at the Fermi level are averaged over about 0.1 eV, so beside a steep edge they take in its tail.", "The rest of the states lies in shells that aren't named, such as most elements' outer s, or in no orbital, as between the atoms. Most metals' empty p shells aren't projected on, so their neighbours' counts and shares take in part of that weight.", "These states are calculated without spin–orbit coupling, which would split Pt 5d.", "The remaining notes are on the crystal's structure and ground state.", "r²SCAN can give a metal moments that are too large, or that the real one lacks, and can choose the wrong order."], "structure": {"cell": {"a": 3.744, "c": 7.078}, "sites": [["Ni", "2a", 0, 0, 0], ["Ni", "2c", 0, 0.5, 0.25], ["Pt", "2b", 0, 0, 0.5], ["Al", "2d", 0, 0.5, 0.75]], "relaxed_in": "r²SCAN", "starting_structure": "a calculated one from the Alexandria database"}, "values": {"filled_shells": {"Ni 3d": {"electrons_per_atom": 8.8, "centre_eV": -1.89, "lower_mark_eV": -4.1, "upper_mark_eV": -0.7}, "Pt 5d": {"electrons_per_atom": 9.1, "centre_eV": -4.2, "lower_mark_eV": -6.0, "upper_mark_eV": -1.4}, "Al 3p": {"electrons_per_atom": 2.4, "centre_eV": -4.46, "lower_mark_eV": -7.6, "upper_mark_eV": -1.3}}, "states_at_the_fermi_level_per_eV_per_atom": 1.16, "mean_states_per_eV_per_atom_in_ranges_from_the_fermi_level": {"−1.5 to 0 eV": 1.41, "−0.3 to 0 eV": 0.91, "0 to 0.3 eV": 0.79, "0 to 1.5 eV": 0.43}, "shares_at_the_fermi_level_percent": {"Ni 3d": 78, "Pt 5d": 12, "Al 3p": 5, "the rest": 6}, "states_at_the_fermi_level_per_eV_per_atom_of_its_element": {"Ni 3d": 1.8, "Pt 5d": 0.56, "Al 3p": 0.22}}, "ground_state": {"method": "r²SCAN", "program": "our DFT code", "energy_above_hull_meV_per_atom": 47, "magnetic_order": "ferromagnetic"}, "notes_on_the_results": {"notes": ["Within 1.5 eV of the Fermi level the density of states, per eV and atom and averaged over about 0.1 eV, is highest (2.49) at the lower end of that range. Within 1.5 eV of the Fermi level it is lowest (0.30) at +0.60 eV.", "The remaining notes are on the crystal's structure and ground state.", "The crystal lies 47 meV per atom above another structure of this formula, one built by analogy with a form of Ni₂PtGa, in space group P4/mmm."]}, "run_times": {"this_property": ["Our DFT code, r²SCAN single point with density of states (4 atoms, 11×11×11 k-mesh, 20×20×20 k-mesh for the density of states, spin-polarised): 28 s on 16 vCPUs (AMD EPYC)."]}}